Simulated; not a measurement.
{"material": "amorphous SiO₂/largely crystalline HfO₂ with an oxide layer of 50% C and 50% Sr", "family": "dipole layers between amorphous silica and largely crystalline hafnia", "design": {"dopant": "C", "codopant": "Sr", "share": 50}, "added_cations_1e14_per_cm2": {"C": 3.63, "Sr": 3.63}, "method": "Learned potentials made this structure. NEP89 quenched the two films, and PET-MAD relaxed them, and then, with every mass set to 25 u, melted the middle of the stack at 5000 K, held it at 3200 K for 4.5 ps, cooled it to 1400 K in 9 ps and then to 100 K, and relaxed it. r²SCAN at 500 eV (PAW, Γ point, dipole correction) then relaxed it for up to 12 steps, towards 0.12 eV/Å. Atoms tagged 0 stayed where the potentials put them, and those tagged 2 moved as one body. The undoped stacks' and crystalline oxides' values were calculated beforehand in the DFT code, with the same PAW files. A threshold shift is the vacuum step of a blank, which is the same stack with a layer of HfO₂, less this stack's. In trials with C alone, no chain of bonds joined the silica to the hafnia in 12 of 16 cells. The shift of such a cell is that of two separate faces with the oxide between them, and not of a bonded gate stack. About half of the carbon was free CO₂.", "check_against_measurements": "This method missed its check: for six elements, differences between mean shifts were 0.32 V off, where 0.25 was allowed and predicting no change gives 0.44. That supports a large change's direction, and not its size. The other quantities are unchecked. No measured shift was compared for C. Measured with Sr alone, in other stacks: the most negative of five caps of unknown dose (Kirsch et al., Applied Physics Letters, 2008), whose shifts were 0.25 to 0.6 V in size (Sivasubramani et al., VLSI Symposium 2007).", "limits": "There is no silicon channel, gate metal or fixed charge, and the layer was put at the interface by hand. The potentials have no explicit long-range electrostatics. PET-MAD's energies favour large dipoles more than r²SCAN's do, so it probably exaggerates differences between layers. The slab's free faces can set its gap. The melt's height is fixed by an assumed volume for each oxide, which the added thickness mostly repeats.", "note": "This is one small glass. Its step scatters from glass to glass by 0.6 to 1.2 V, depending on the layer, so only the mean of many is a prediction. A state's shares are as the DFT code divides it among the atoms, and another division would give other shares.", "zero_of_the_shifts": "The blank only adds HfO₂ to HfO₂, which should shift nothing, yet its vacuum step lies 0.26 ± 0.05 V from that of the stack with no layer, for an unknown cause. So the zero of these shifts is unsure by about that much, and those from the blank were mostly more negative than the measured ones.", "threshold_shift_of_all_cells_V": {"mean": -0.908, "standard_error": 0.102, "cells": 125, "mean_from_the_stack_with_no_layer": -0.639}, "r2SCAN": {"vacuum_step_hafnia_less_silica_eV": 0.913, "slab_gap_eV": 3.012, "highest_filled_state_shares": {"O": 0.95, "Si": 0.0, "Hf": 0.05, "Sr": 0.0, "C": 0.0}, "lowest_empty_state_shares": {"O": 0.66, "Si": 0.31, "Hf": 0.0, "Sr": 0.03, "C": 0.0}, "threshold_shift_V": -1.94, "largest_force_left_eV_per_angstrom": 0.103, "dopants": {"C": {"effective_coordination_number": 2.7, "oxygen_bond_angstrom": 1.255, "share_of_its_oxygens_on_Si": 0.0, "share_of_its_oxygens_on_Hf": 0.45}, "Sr": {"effective_coordination_number": 4.85, "oxygen_bond_angstrom": 2.501, "share_of_its_oxygens_on_Si": 0.0, "share_of_its_oxygens_on_Hf": 0.78}}, "Si_O_Si_bridges": 48, "oxygens_on_one_Si": 0, "O_O_bonds": 0}, "structure_from_the_learned_potentials": {"cell_angstrom": [10.5, 10.5, 30.0], "elements": "O Si O Si O O O O O O Si O Si O O O O Si O Si O O O Si O O Si O O O O Si Si Si O O Si O Si O O O O O O O Si Si Si O Si O Si Si O Si O O O O Si O Si Si O O O O O O Si O O Hf O O O O O O O Hf O O Hf O O Hf Hf Hf Hf O O O O O Hf O O O O O Hf O Hf Hf Hf O Hf O Hf Hf O O O Hf O Hf Hf O O O O Hf O O O O O O Hf O O Hf O O Hf O O Hf Hf O O O Sr O O C C Sr C O O Sr C O O O O O O O Sr O", "tags": "10001100010110110101101110011001111100011100111000100111100001000000010011211212221112221112221121211221212112211211211221221222211222112112221111111111111111111111", "positions_angstrom": [[1.131, 3.093, 10.387], [8.499, 0.38, 6.556], [6.005, 5.307, 8.149], [9.253, 5.872, 7.091], [6.967, 2.195, 12.182], [6.951, 3.86, 10.128], [2.183, 1.842, 8.337], [8.112, 10.235, 8.0], [0.698, 2.908, 6.417], [6.109, 9.039, 9.439], [9.8, 2.844, 7.264], [10.277, 8.006, 10.504], [0.979, 1.805, 9.413], [5.594, 0.103, 7.53], [2.885, 3.572, 12.207], [9.045, 0.817, 11.566], [1.512, 9.627, 8.006], [6.372, 8.568, 10.944], [10.091, 1.973, 8.6], [9.061, 7.04, 9.97], [4.359, 3.9, 9.898], [7.318, 10.379, 5.544], [6.868, 0.984, 9.888], [4.024, 4.424, 11.399], [6.86, 9.843, 11.876], [7.854, 5.862, 6.259], [1.434, 7.113, 6.242], [0.206, 9.543, 12.554], [2.976, 8.299, 9.918], [1.994, 0.681, 5.977], [9.397, 4.352, 7.63], [0.419, 8.018, 12.025], [0.113, 0.493, 11.826], [1.313, 3.165, 11.989], [10.0, 6.8, 12.772], [4.972, 7.994, 11.622], [5.011, 2.874, 6.342], [5.503, 6.865, 6.041], [4.252, 7.87, 6.049], [7.638, 7.496, 10.778], [2.031, 7.748, 12.178], [0.878, 0.5, 10.38], [9.069, 6.907, 8.355], [4.816, 9.271, 5.333], [9.458, 5.563, 10.531], [3.498, 5.929, 11.209], [6.908, 3.78, 11.763], [2.5, 8.381, 8.398], [2.096, 2.129, 6.733], [8.59, 2.023, 6.534], [3.387, 7.525, 11.268], [5.71, 4.23, 5.76], [5.738, 3.947, 9.025], [9.606, 5.302, 12.119], [8.1, 4.692, 12.498], [7.442, 0.83, 11.406], [0.296, 4.308, 12.544], [1.685, 7.072, 7.862], [0.053, 6.23, 6.124], [9.991, 10.393, 6.25], [1.025, 9.971, 6.476], [5.457, 4.405, 12.204], [6.66, 10.376, 8.712], [6.28, 5.552, 6.548], [3.852, 8.416, 7.516], [5.303, 1.534, 5.46], [3.381, 3.003, 6.307], [5.571, 2.79, 7.886], [1.128, 8.597, 5.647], [0.833, 1.735, 12.64], [5.718, 0.02, 5.907], [2.946, 6.941, 5.556], [1.189, 0.006, 20.919], [8.311, 9.482, 19.262], [6.419, 9.268, 22.847], [1.797, 6.044, 15.963], [2.561, 4.995, 19.231], [6.417, 4.022, 22.848], [10.049, 5.568, 18.859], [8.17, 3.696, 24.659], [8.169, 8.947, 24.66], [4.667, 5.136, 23.142], [2.514, 8.723, 15.188], [1.659, 2.867, 18.157], [2.938, 1.389, 20.513], [9.918, 9.27, 22.844], [1.176, 1.253, 24.607], [8.168, 10.385, 23.134], [3.615, 7.248, 16.317], [3.556, 3.777, 17.964], [0.719, 4.024, 19.488], [9.921, 1.295, 22.652], [4.67, 1.253, 24.606], [2.915, 4.023, 22.849], [9.449, 2.871, 19.473], [4.452, 0.094, 20.995], [4.67, 10.384, 23.134], [6.75, 5.795, 18.624], [1.166, 3.694, 24.667], [1.309, 8.734, 17.048], [4.339, 8.618, 17.453], [6.418, 6.546, 22.657], [2.918, 7.8, 24.238], [8.15, 5.314, 21.044], [2.918, 2.547, 24.234], [6.132, 5.301, 16.844], [9.919, 2.549, 24.235], [2.691, 3.981, 15.967], [1.23, 9.447, 19.034], [1.164, 8.947, 24.661], [1.168, 5.134, 23.141], [9.678, 6.594, 20.513], [7.868, 7.849, 20.356], [2.921, 1.3, 22.646], [5.537, 3.46, 17.465], [3.087, 6.399, 20.539], [4.664, 3.694, 24.662], [6.426, 6.382, 20.463], [10.066, 1.349, 20.551], [9.921, 4.019, 22.848], [8.161, 1.257, 24.604], [4.168, 5.723, 17.525], [1.174, 6.506, 24.61], [1.167, 10.386, 23.133], [8.379, 0.236, 20.896], [2.923, 6.55, 22.654], [2.917, 9.274, 22.852], [9.918, 6.545, 22.657], [8.17, 6.505, 24.612], [1.042, 5.598, 21.047], [4.624, 9.411, 19.244], [6.416, 1.296, 22.648], [4.67, 8.943, 24.66], [6.419, 7.797, 24.239], [5.208, 6.669, 15.364], [2.43, 8.051, 19.712], [9.919, 7.802, 24.236], [4.75, 5.26, 21.027], [6.447, 10.195, 18.938], [6.416, 2.548, 24.232], [8.17, 5.135, 23.139], [4.668, 6.503, 24.616], [1.236, 2.613, 20.867], [4.879, 7.696, 20.253], [9.815, 6.64, 16.693], [1.355, 0.058, 15.745], [8.466, 8.797, 15.062], [8.524, 9.526, 16.111], [1.644, 4.74, 15.927], [7.146, 7.067, 14.091], [1.732, 9.395, 15.949], [4.6, 1.765, 14.916], [10.068, 0.253, 18.79], [6.513, 2.396, 19.712], [5.231, 2.726, 14.865], [8.523, 8.855, 17.269], [0.465, 4.279, 15.88], [8.615, 0.276, 16.112], [4.126, 2.682, 19.629], [10.15, 8.271, 19.516], [2.915, 0.145, 18.872], [5.876, 3.695, 14.778], [10.486, 1.816, 16.683], [7.785, 5.714, 15.852]]}, "structure_after_r2SCAN": {"cell_angstrom": [10.5, 10.5, 30.0], "elements": "O Si O Si O O O O O O Si O Si O O O O Si O Si O O O Si O O Si O O O O Si Si Si O O Si O Si O O O O O O O Si Si Si O Si O Si Si O Si O O O O Si O Si Si O O O O O O Si O O Hf O O O O O O O Hf O O Hf O O Hf Hf Hf Hf O O O O O Hf O O O O O Hf O Hf Hf Hf O Hf O Hf Hf O O O Hf O Hf Hf O O O O Hf O O O O O O Hf O O Hf O O Hf O O Hf Hf O O O Sr O O C C Sr C O O Sr C O O O O O O O Sr O", "tags": "10001100010110110101101110011001111100011100111000100111100001000000010011211212221112221112221121211221212112211211211221221222211222112112221111111111111111111111", "positions_angstrom": [[1.132, 3.081, 10.388], [8.499, 0.38, 6.556], [6.005, 5.307, 8.149], [9.253, 5.872, 7.091], [7.015, 2.174, 12.153], [6.947, 3.857, 10.125], [2.183, 1.842, 8.337], [8.112, 10.235, 8.0], [0.698, 2.908, 6.417], [6.133, 9.03, 9.429], [9.8, 2.844, 7.264], [10.3, 7.988, 10.497], [0.98, 1.799, 9.418], [5.594, 0.103, 7.53], [2.895, 3.548, 12.193], [9.077, 0.788, 11.502], [1.512, 9.627, 8.006], [6.394, 8.552, 10.938], [10.091, 1.973, 8.6], [9.08, 7.023, 9.977], [4.364, 3.9, 9.897], [7.318, 10.379, 5.544], [6.867, 0.986, 9.872], [4.039, 4.407, 11.413], [6.895, 9.833, 11.847], [7.854, 5.862, 6.259], [1.434, 7.113, 6.242], [0.223, 9.526, 12.538], [2.978, 8.276, 9.91], [1.994, 0.681, 5.977], [9.397, 4.352, 7.63], [0.434, 7.999, 12.029], [0.138, 0.47, 11.811], [1.326, 3.144, 11.995], [10.019, 6.777, 12.751], [4.98, 7.999, 11.588], [5.011, 2.874, 6.342], [5.503, 6.865, 6.041], [4.252, 7.87, 6.049], [7.656, 7.478, 10.753], [2.045, 7.732, 12.163], [0.907, 0.481, 10.363], [9.069, 6.907, 8.355], [4.816, 9.271, 5.333], [9.485, 5.545, 10.517], [3.527, 5.917, 11.216], [6.918, 3.761, 11.769], [2.5, 8.381, 8.398], [2.096, 2.129, 6.733], [8.59, 2.023, 6.534], [3.403, 7.51, 11.267], [5.71, 4.23, 5.76], [5.738, 3.947, 9.025], [9.623, 5.281, 12.109], [8.117, 4.677, 12.472], [7.473, 0.815, 11.381], [0.307, 4.286, 12.527], [1.685, 7.072, 7.862], [0.053, 6.23, 6.124], [9.991, 10.393, 6.25], [1.025, 9.971, 6.476], [5.466, 4.366, 12.214], [6.66, 10.376, 8.712], [6.28, 5.552, 6.548], [3.852, 8.416, 7.516], [5.303, 1.534, 5.46], [3.381, 3.003, 6.307], [5.571, 2.79, 7.886], [1.128, 8.597, 5.647], [0.851, 1.708, 12.623], [5.718, 0.02, 5.907], [2.946, 6.941, 5.556], [1.26, -0.069, 21.021], [8.375, 9.332, 19.402], [6.49, 9.181, 22.957], [1.881, 5.915, 15.942], [2.684, 4.899, 19.3], [6.488, 3.934, 22.958], [10.157, 5.5, 18.963], [8.24, 3.608, 24.769], [8.24, 8.86, 24.77], [4.738, 5.049, 23.252], [2.499, 8.603, 15.3], [1.742, 2.778, 18.209], [2.989, 1.3, 20.601], [9.989, 9.182, 22.954], [1.246, 1.166, 24.717], [8.238, 10.297, 23.244], [3.694, 7.122, 16.346], [3.635, 3.646, 17.999], [0.836, 3.944, 19.569], [9.992, 1.208, 22.763], [4.74, 1.166, 24.716], [2.986, 3.936, 22.959], [9.622, 2.756, 19.495], [4.58, 0.061, 21.07], [4.74, 10.296, 23.245], [6.776, 5.676, 18.68], [1.237, 3.606, 24.777], [1.315, 8.602, 17.177], [4.385, 8.482, 17.526], [6.489, 6.459, 22.767], [2.988, 7.712, 24.349], [8.224, 5.188, 21.155], [2.988, 2.459, 24.344], [6.186, 5.181, 16.897], [9.989, 2.462, 24.345], [2.757, 3.849, 15.981], [1.285, 9.33, 19.154], [1.234, 8.859, 24.771], [1.239, 5.047, 23.252], [9.746, 6.472, 20.636], [7.924, 7.681, 20.427], [2.991, 1.212, 22.757], [5.512, 3.354, 17.258], [3.167, 6.282, 20.646], [4.735, 3.606, 24.773], [6.498, 6.195, 20.546], [10.148, 1.266, 20.646], [9.992, 3.931, 22.958], [8.232, 1.169, 24.714], [4.222, 5.616, 17.535], [1.245, 6.419, 24.721], [1.238, 10.298, 23.244], [8.412, 0.169, 20.99], [2.994, 6.462, 22.764], [2.987, 9.187, 22.962], [9.988, 6.458, 22.767], [8.241, 6.418, 24.722], [1.129, 5.483, 21.145], [4.621, 9.223, 19.337], [6.487, 1.209, 22.758], [4.74, 8.856, 24.77], [6.49, 7.71, 24.349], [5.293, 6.586, 15.369], [2.564, 7.974, 19.811], [9.989, 7.714, 24.346], [4.808, 5.133, 21.143], [6.487, 9.965, 19.089], [6.487, 2.461, 24.342], [8.241, 5.048, 23.249], [4.739, 6.416, 24.726], [1.323, 2.532, 20.959], [4.958, 7.538, 20.353], [9.928, 6.465, 16.756], [1.379, -0.051, 15.908], [8.858, 8.503, 15.238], [8.732, 9.304, 16.244], [1.721, 4.606, 15.93], [7.29, 6.995, 14.243], [1.735, 9.275, 16.085], [5.101, 1.366, 15.01], [10.121, 0.132, 18.906], [6.432, 1.745, 20.318], [5.693, 2.351, 14.884], [8.615, 8.695, 17.42], [0.532, 4.16, 15.896], [8.735, 0.051, 16.162], [4.2, 2.544, 19.666], [10.241, 8.212, 19.792], [2.96, 0.027, 18.989], [6.307, 3.32, 14.664], [10.472, 1.724, 16.876], [7.866, 5.551, 15.887]]}, "run_times": ["melt and quench of 2 cells with the learned potential PET-MAD, 64 runs (164 atoms): 3,120 to 6,365 s each on 4 vCPUs (AMD EPYC, Intel Xeon).", "r²SCAN relaxation, 126 runs (164 atoms): 110 to 1,113 s each on 16 vCPUs (AMD EPYC, Intel Xeon).", "HSE06 single point, 4 runs (164 atoms): 417 to 576 s each on 16 vCPUs (AMD EPYC)."]}